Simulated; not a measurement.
{"material": "amorphous SiO₂/largely crystalline HfO₂ with an oxide layer of 50% Ge and 50% Tl", "family": "dipole layers between amorphous silica and largely crystalline hafnia", "design": {"dopant": "Tl", "codopant": "Ge", "share": 50}, "added_cations_1e14_per_cm2": {"Ge": 3.63, "Tl": 3.63}, "method": "Learned potentials made this structure. NEP89 quenched the two films, and PET-MAD relaxed them, and then, with every mass set to 25 u, melted the middle of the stack at 5000 K, held it at 3200 K for 4.5 ps, cooled it to 1400 K in 9 ps and then to 100 K, and relaxed it. r²SCAN at 500 eV (PAW, Γ point, dipole correction) then relaxed it for up to 12 steps, towards 0.12 eV/Å. Atoms tagged 0 stayed where the potentials put them, and those tagged 2 moved as one body. The undoped stacks' and crystalline oxides' values were calculated beforehand in the DFT code, with the same PAW files. A threshold shift is the vacuum step of a blank, which is the same stack with a layer of HfO₂, less this stack's.", "check_against_measurements": "This method missed its check: for six elements, differences between mean shifts were 0.32 V off, where 0.25 was allowed and predicting no change gives 0.44. That supports a large change's direction, and not its size. The other quantities are unchecked. No measured shift was compared for Ge. No measured shift was compared for Tl.", "limits": "There is no silicon channel, gate metal or fixed charge, and the layer was put at the interface by hand. The potentials have no explicit long-range electrostatics. PET-MAD's energies favour large dipoles more than r²SCAN's do, so it probably exaggerates differences between layers. The slab's free faces can set its gap. The melt's height is fixed by an assumed volume for each oxide, which the added thickness mostly repeats.", "note": "This is one small glass. Its step scatters from glass to glass by 0.6 to 1.2 V, depending on the layer, so only the mean of many is a prediction. A state's shares are as the DFT code divides it among the atoms, and another division would give other shares.", "zero_of_the_shifts": "The blank only adds HfO₂ to HfO₂, which should shift nothing, yet its vacuum step lies 0.26 ± 0.05 V from that of the stack with no layer, for an unknown cause. So the zero of these shifts is unsure by about that much, and those from the blank were mostly more negative than the measured ones.", "threshold_shift_of_all_cells_V": {"mean": -0.809, "standard_error": 0.084, "cells": 128, "mean_from_the_stack_with_no_layer": -0.544}, "r2SCAN": {"vacuum_step_hafnia_less_silica_eV": -1.376, "slab_gap_eV": 0.532, "highest_filled_state_shares": {"O": 0.5, "Si": 0.02, "Hf": 0.02, "Tl": 0.19, "Ge": 0.28}, "lowest_empty_state_shares": {"O": 0.49, "Si": 0.01, "Hf": 0.03, "Tl": 0.29, "Ge": 0.18}, "threshold_shift_V": -0.627, "largest_force_left_eV_per_angstrom": 0.115, "dopants": {"Ge": {"effective_coordination_number": 4.42, "oxygen_bond_angstrom": 1.826, "share_of_its_oxygens_on_Si": 0.29, "share_of_its_oxygens_on_Hf": 0.65}, "Tl": {"effective_coordination_number": 3.43, "oxygen_bond_angstrom": 2.549, "share_of_its_oxygens_on_Si": 0.5, "share_of_its_oxygens_on_Hf": 0.57}}, "Si_O_Si_bridges": 42, "oxygens_on_one_Si": 12, "O_O_bonds": 0}, "structure_from_the_learned_potentials": {"cell_angstrom": [10.5, 10.5, 30.0], "elements": "O O Si O Si Si Si O O O O Si O O O O O O O Si O Si O Si O Si Si O O Si O Si O O O O O Si O O Si O Si Si O O Si O O O O Si Si O O O Si O Si O O O O O O O O Si O Si Si O Hf O O Hf O Hf O O Hf O Hf O O O O O Hf Hf O O Hf O O O O Hf O O Hf O O O O O O O Hf Hf O O O O Hf O Hf O Hf Hf O O Hf Hf Hf O O Hf O O Hf O Hf O O O O Hf O Hf O O O O O O Tl O O Ge Ge O Ge O Tl O O O Ge Tl Tl O", "tags": "011100011011011010010101011011011011110001000101111110110001100010011101221111111222212112211211212112111122122121222221122211212222211122112121111111111111111111", "positions_angstrom": [[1.367, 3.552, 9.32], [1.568, 3.938, 12.02], [6.852, 4.917, 9.868], [3.052, 6.637, 18.942], [2.68, 0.043, 7.525], [1.785, 3.06, 7.824], [7.221, 2.867, 6.209], [2.804, 7.64, 13.547], [8.886, 8.76, 11.023], [1.906, 1.447, 7.757], [0.155, 10.168, 12.18], [2.55, 8.452, 12.172], [5.672, 4.278, 8.912], [8.32, 9.902, 17.301], [6.979, 0.073, 11.713], [3.459, 10.0, 8.871], [0.266, 2.752, 16.587], [0.466, 3.497, 6.899], [2.461, 7.602, 8.851], [1.391, 3.808, 16.103], [6.526, 1.433, 5.808], [3.68, 6.295, 13.509], [8.234, 2.994, 7.561], [8.102, 10.18, 10.616], [9.153, 5.465, 6.831], [4.507, 4.65, 11.464], [0.019, 1.158, 11.593], [6.089, 9.77, 7.042], [9.196, 0.923, 10.594], [6.626, 10.274, 13.263], [8.081, 5.749, 9.149], [0.008, 8.942, 11.131], [3.396, 1.885, 13.354], [5.876, 3.805, 6.422], [1.358, 1.36, 20.355], [3.387, 5.191, 14.608], [5.7, 5.669, 10.819], [2.054, 3.126, 10.723], [10.291, 7.312, 8.144], [7.688, 7.738, 7.619], [4.943, 3.433, 7.732], [1.459, 5.089, 17.067], [8.811, 6.591, 7.952], [9.366, 3.856, 6.679], [3.839, 0.305, 6.377], [3.707, 8.313, 11.012], [5.399, 0.698, 6.774], [3.654, 3.52, 10.609], [9.69, 4.633, 12.579], [9.402, 1.609, 18.705], [1.088, 7.88, 11.684], [0.382, 3.683, 13.08], [8.098, 4.411, 12.545], [5.242, 8.067, 8.832], [7.602, 4.026, 11.027], [2.81, 2.896, 16.041], [3.756, 8.474, 9.403], [8.5, 3.417, 5.289], [6.584, 8.789, 8.209], [5.055, 10.31, 13.528], [3.474, 5.781, 11.987], [1.533, 9.385, 7.228], [3.312, 3.668, 7.522], [7.314, 9.8, 9.258], [7.728, 3.328, 13.673], [0.505, 9.265, 9.621], [5.182, 1.82, 7.964], [7.334, 2.302, 14.894], [10.309, 2.158, 12.855], [3.493, 0.308, 13.679], [1.046, 8.33, 8.407], [1.413, 1.619, 10.877], [8.408, 9.573, 23.176], [4.91, 0.508, 24.704], [5.213, 6.807, 13.814], [4.935, 0.045, 19.393], [1.343, 6.75, 20.725], [4.71, 5.391, 19.166], [8.352, 9.207, 20.975], [4.892, 9.252, 21.075], [10.144, 2.543, 20.558], [10.155, 5.441, 22.895], [1.403, 4.322, 23.18], [3.158, 0.185, 22.892], [3.156, 5.432, 22.886], [8.155, 4.251, 18.112], [10.158, 0.19, 22.884], [8.358, 4.037, 20.82], [4.179, 3.326, 14.43], [6.658, 6.908, 24.277], [1.406, 0.507, 24.705], [8.279, 2.417, 16.166], [3.101, 0.961, 16.949], [1.403, 2.949, 24.655], [6.79, 6.134, 19.237], [10.278, 9.419, 19.244], [4.902, 2.95, 24.658], [1.355, 5.258, 19.213], [3.155, 2.906, 22.698], [6.635, 1.232, 19.092], [6.674, 2.452, 20.682], [8.405, 5.761, 24.711], [3.013, 9.466, 19.285], [1.372, 3.94, 21.05], [4.829, 6.776, 20.737], [1.378, 9.274, 21.099], [10.156, 8.164, 22.698], [6.656, 8.162, 22.694], [6.625, 7.79, 20.626], [10.157, 6.911, 24.283], [4.907, 5.759, 24.7], [8.404, 6.696, 20.992], [10.158, 2.914, 22.697], [8.442, 1.459, 21.0], [3.158, 6.906, 24.273], [3.157, 8.158, 22.689], [10.158, 1.657, 24.278], [6.658, 0.189, 22.887], [6.658, 1.655, 24.282], [3.202, 2.658, 20.517], [3.607, 1.6, 18.849], [8.408, 0.507, 24.704], [1.407, 9.572, 23.176], [3.157, 1.655, 24.283], [10.102, 7.864, 20.615], [5.115, 3.961, 20.755], [8.406, 8.202, 24.65], [3.102, 7.91, 20.6], [4.906, 8.2, 24.648], [8.409, 2.949, 24.652], [4.906, 4.318, 23.18], [6.658, 5.437, 22.888], [8.407, 4.324, 23.182], [4.732, 10.408, 17.333], [1.439, 0.282, 17.722], [10.477, 3.754, 18.978], [1.409, 8.201, 24.649], [4.908, 9.572, 23.176], [4.9, 1.443, 20.995], [8.286, 10.421, 19.166], [1.409, 5.76, 24.706], [5.787, 2.62, 15.278], [6.652, 2.91, 22.701], [6.509, 9.097, 19.105], [7.691, 5.95, 12.965], [2.962, 0.052, 15.157], [3.254, 7.23, 16.565], [7.41, 0.77, 14.264], [9.911, 6.316, 19.104], [6.569, 7.226, 12.854], [8.405, 5.408, 19.584], [3.08, 4.116, 19.17], [1.369, 10.274, 19.45], [0.93, 4.055, 14.533], [7.004, 5.623, 16.266], [7.179, 8.722, 13.519], [2.653, 10.0, 12.566], [5.142, 3.968, 12.766], [9.328, 2.982, 17.587], [10.112, 10.37, 15.806], [6.43, 8.861, 16.539], [4.974, 5.417, 17.26]]}, "structure_after_r2SCAN": {"cell_angstrom": [10.5, 10.5, 30.0], "elements": "O O Si O Si Si Si O O O O Si O O O O O O O Si O Si O Si O Si Si O O Si O Si O O O O O Si O O Si O Si Si O O Si O O O O Si Si O O O Si O Si O O O O O O O O Si O Si Si O Hf O O Hf O Hf O O Hf O Hf O O O O O Hf Hf O O Hf O O O O Hf O O Hf O O O O O O O Hf Hf O O O O Hf O Hf O Hf Hf O O Hf Hf Hf O O Hf O O Hf O Hf O O O O Hf O Hf O O O O O O Tl O O Ge Ge O Ge O Tl O O O Ge Tl Tl O", "tags": "011100011011011010010101011011011011110001000101111110110001100010011101221111111222212112211211212112111122122121222221122211212222211122112121111111111111111111", "positions_angstrom": [[1.367, 3.552, 9.32], [1.45, 3.95, 12.038], [6.833, 4.92, 9.908], [2.795, 6.138, 18.948], [2.68, 0.043, 7.525], [1.785, 3.06, 7.824], [7.221, 2.867, 6.209], [2.804, 7.718, 13.568], [8.897, 8.717, 11.021], [1.906, 1.447, 7.757], [0.107, 10.178, 12.18], [2.555, 8.482, 12.164], [5.672, 4.278, 8.912], [8.069, 9.523, 17.201], [6.932, -0.11, 11.753], [3.459, 10.0, 8.871], [0.179, 2.33, 16.64], [0.466, 3.497, 6.899], [2.461, 7.602, 8.851], [1.22, 3.469, 16.157], [6.526, 1.433, 5.808], [3.654, 6.34, 13.57], [8.234, 2.994, 7.561], [8.068, 10.109, 10.644], [9.153, 5.465, 6.831], [4.441, 4.637, 11.556], [-0.072, 1.162, 11.583], [6.089, 9.77, 7.042], [9.108, 0.891, 10.605], [6.52, 10.253, 13.303], [8.081, 5.749, 9.149], [0.007, 8.941, 11.132], [3.245, 1.963, 13.464], [5.876, 3.805, 6.422], [1.119, 0.834, 20.305], [3.228, 5.226, 14.642], [5.627, 5.58, 10.849], [1.989, 3.14, 10.76], [10.291, 7.312, 8.144], [7.688, 7.738, 7.619], [4.943, 3.433, 7.732], [1.192, 4.742, 17.138], [8.811, 6.591, 7.952], [9.366, 3.856, 6.679], [3.839, 0.305, 6.377], [3.706, 8.317, 11.007], [5.399, 0.698, 6.774], [3.589, 3.515, 10.687], [9.633, 4.702, 12.739], [9.152, 1.138, 18.649], [1.094, 7.899, 11.693], [0.282, 3.657, 13.112], [8.031, 4.519, 12.642], [5.242, 8.067, 8.832], [7.618, 4.09, 11.093], [2.683, 2.662, 16.128], [3.756, 8.474, 9.403], [8.5, 3.417, 5.289], [6.584, 8.789, 8.209], [4.951, 10.438, 13.526], [3.434, 5.804, 12.052], [1.533, 9.385, 7.228], [3.312, 3.668, 7.522], [7.314, 9.8, 9.258], [7.656, 3.401, 13.755], [0.505, 9.265, 9.621], [5.182, 1.82, 7.964], [7.233, 2.301, 14.87], [10.166, 2.166, 12.822], [3.377, 0.368, 13.63], [1.046, 8.33, 8.407], [1.326, 1.639, 10.891], [8.15, 8.996, 23.167], [4.652, -0.068, 24.694], [5.168, 6.813, 13.912], [4.69, -0.492, 19.381], [1.094, 6.233, 20.763], [4.437, 4.88, 19.108], [8.097, 8.684, 20.938], [4.662, 8.707, 21.045], [9.901, 2.012, 20.548], [9.897, 4.864, 22.886], [1.145, 3.745, 23.171], [2.9, -0.392, 22.883], [2.898, 4.856, 22.876], [7.959, 3.817, 18.133], [9.9, -0.386, 22.875], [8.117, 3.495, 20.835], [4.069, 3.37, 14.583], [6.4, 6.332, 24.268], [1.148, -0.07, 24.696], [8.21, 2.202, 16.125], [2.844, 0.64, 16.914], [1.145, 2.373, 24.645], [6.529, 5.614, 19.247], [10.02, 8.932, 19.198], [4.645, 2.374, 24.649], [1.111, 4.778, 19.261], [2.897, 2.33, 22.689], [6.373, 0.71, 19.064], [6.407, 1.909, 20.675], [8.147, 5.184, 24.702], [2.78, 8.96, 19.281], [1.133, 3.385, 21.054], [4.575, 6.239, 20.715], [1.109, 8.744, 21.062], [9.898, 7.587, 22.688], [6.399, 7.585, 22.685], [6.364, 7.272, 20.602], [9.899, 6.334, 24.274], [4.649, 5.183, 24.69], [8.144, 6.177, 21.007], [9.9, 2.338, 22.688], [8.196, 0.892, 20.928], [2.9, 6.329, 24.264], [2.899, 7.582, 22.68], [9.9, 1.081, 24.269], [6.401, -0.387, 22.878], [6.4, 1.079, 24.273], [2.96, 2.142, 20.506], [3.408, 1.104, 18.829], [8.15, -0.069, 24.695], [1.149, 8.996, 23.167], [2.899, 1.079, 24.273], [9.851, 7.361, 20.607], [4.863, 3.402, 20.7], [8.148, 7.626, 24.641], [2.856, 7.385, 20.597], [4.648, 7.624, 24.638], [8.151, 2.372, 24.643], [4.648, 3.741, 23.17], [6.4, 4.86, 22.879], [8.149, 3.748, 23.173], [4.469, 9.953, 17.246], [1.254, -0.209, 17.662], [10.256, 3.263, 19.004], [1.151, 7.624, 24.64], [4.65, 8.995, 23.167], [4.653, 0.877, 20.985], [8.042, 9.941, 19.167], [1.151, 5.183, 24.697], [5.71, 2.604, 15.328], [6.394, 2.334, 22.692], [6.282, 8.591, 19.042], [7.541, 5.984, 13.08], [2.788, -0.055, 15.06], [2.739, 6.948, 16.601], [7.331, 0.812, 14.198], [9.667, 5.823, 19.138], [6.441, 7.323, 12.758], [8.157, 4.896, 19.621], [2.817, 3.606, 19.16], [1.129, 9.761, 19.39], [0.823, 3.829, 14.61], [6.842, 5.591, 16.536], [6.926, 8.747, 13.879], [2.624, 10.062, 12.456], [5.017, 3.955, 12.888], [9.172, 2.581, 17.596], [9.896, 10.136, 15.631], [6.228, 8.941, 16.283], [4.721, 4.929, 17.204]]}, "run_times": ["melt and quench of 2 cells with the learned potential PET-MAD, 64 runs (162 atoms): 2,270 to 5,699 s each on 4 vCPUs (AMD EPYC, Intel Xeon).", "r²SCAN relaxation, 128 runs (162 atoms): 89 to 699 s each on 16 vCPUs (AMD EPYC, Intel Xeon).", "HSE06 single point, 4 runs (162 atoms): 408 to 1,136 s each on 16 vCPUs (AMD EPYC, Intel Xeon)."]}